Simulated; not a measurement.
{"property": "hyperfine couplings of a paramagnetic defect, as ESR and ENDOR would see them", "host": "α-Al₂O₃", "formula": "Al2O3", "defect": "a vacancy of Al", "symbol": "v_Al", "charge": 2, "spin_S": "3/2", "method": "Every coupling is calculated by DFT, and not measured, in the plane-wave PAW program VASP 6.6.1 (a patched build), with the tensors as in Szász, Hornos, Marsman and Gali (Phys. Rev. B 88, 075202). Each is under its method's name: the screened hybrid HSE06; DD-PBE0, an unscreened hybrid with a share of 1/ε∞ = 0.322 of exact exchange (with ε∞ from r²SCAN in our DFT code); the meta-GGA r²SCAN; or the GGA PBEsol. With less exact exchange a trapped carrier tends to spread further. The cell has 190 sites, on r²SCAN's lattice from our DFT code, with the Γ point alone, a cutoff of 400 eV and the PAW files Al_GW and O. The starting structure and the spin came from an earlier search over sites, shapes and spins, in r²SCAN and HSE06 in our DFT code. HSE06 relaxed it at that spin, aiming at forces under 0.05 eV/Å. Each method was then made self-consistent at that one structure and spin, from HSE06's orbitals. The contact term includes VASP's perturbative term for the core's polarisation at O, which VASP finds with a GGA's potential in every method. It leaves out the frozen core's polarisation at Al. No zero-field splitting is given, since this method can't give one for spins on heavier atoms or on separate anions. The calculation is scalar-relativistic, with no spin–orbit coupling, and so has no g shift and no orbital term. It has no vibrations either. Nuclear spins, moments and abundances are from EasySpin's table, after Stone (IAEA INDC(NDS)-0658 and 0650).", "lab_check": "For nuclei other than transition-metal guests' own, the method passed its check against 73 measured couplings of 45 centres: HSE06's median error in a coupling's size was 7%, with 65 within 30%. DD-PBE0's was 7%, r²SCAN's 10% and PBEsol's 19%. HSE06's median error in 16 measured quadrupole couplings' sizes was 8%, and 58 of 71 centres had the point group of their source's model. Signs weren't checked, and many of the measured values were read from abstracts or from others' tables. Another 8 measured centres have no finished calculation.", "known_error": "In tests in HSE06 on a few centres, the largest coupling of the atom with the most spin changed by up to 7% in a cell twice as large (5 centres, in SiC, AlN, Si₃N₄ and HfO₂), by up to 3% with a higher cutoff and finer grids (9 centres), and by under 1% when relaxed further (10). In the first two of those tests, weaker couplings changed by up to 11% and 6%. All of those were at the Γ point. For five more centres in smaller cells of InGaZnO₄, In₂O₃ and ZnO, three of them at a mean-value point, the higher cutoff and finer grids changed none by over 4%. In narrower gaps the spin reaches further, and the errors are larger: for Se⁺ in Si, in PBEsol, 512 sites on a mesh changed the nearest Si's coupling by about 20%, and a weaker one by over a factor of two. Each PAW file was tested on a few small radicals or free ions, against all-electron X2C in PySCF in the same functional, with the coupling's operator by our own code. Each isotope below has VASP's error in a for the worst test with s-like spin, and for the worst with pure p or d spin, whose a comes from polarisation alone, where there was such a test. Those errors are percentages of the all-electron HSE06 value, and a positive one lies on the side away from zero. With p or d spin, much of r²SCAN's and PBEsol's difference from HSE06 in a is this error in the core's treatment, so b and the atoms' spins compare the functionals more fairly. The field gradients weren't tested in that way. Quadrupole couplings of B, Zn, Ga, Ge and In may be somewhat off. Searching 61 defects again, with three times the random moves, found a lower state at 7 of their 183 stable charges (4%).", "definitions": "Couplings are for H = S·A·I, with the state's whole spin S, and include the sign of the isotope's magnetic moment. The isotropic part a is the contact term. The axial part b is half of the dipolar principal value of largest size, so an axial tensor has a + 2b along its axis and a − b across it. At g = 2, 28.0 MHz splits a line by 1 mT. Vzz is the electric field gradient's principal value of largest size, and η is |Vxx − Vyy|/|Vzz|. In the methods other than HSE06, b and Vzz are from the principal values whose axes lie nearest to HSE06's. An atom's spin is the net spin, in electrons, of all the space that is nearer to it than to any other atom, so a vacancy's is shared among its neighbours. The parts by angular momentum are those within its PAW sphere, which misses much of a diffuse orbital and can take in some of a neighbour's. Places are in Å from the defect's middle. They and the axes are in the Cartesian frame of the primitive cell below. A small v is a vacancy.", "notes": ["The search met a lower state, at this charge or another, in which the host had rearranged further or another defect had formed. That state wasn't taken as a start.", "The search left doubts about this state, such as whether the rearranged host holds its carrier as much as the defect does, or whether it's the lowest.", "The quadrupole coupling of Al may be somewhat too small, through its PAW file."], "structure_in_HSE06": {"in_words": "A 6-fold site of Al is empty. Of the host's other atoms, these have drawn together: O–O from 2.73 to 1.48 Å. Of the host's other atoms, these have drawn apart: O–Al from 1.97 to 2.95 Å.", "atoms_as_element_x_y_z_spin": ["O 1.41 0.34 0.19 0.06", "O 1.02 1.14 -0.99 0.00", "O -1.44 -0.02 -1.43 0.05", "O -1.04 -1.55 0.85 0.79", "O -0.82 1.69 0.90 0.79", "O 0.83 -1.42 -1.57 0.74"]}, "spin_on_all_atoms_by_element": {"HSE06": {"Al": -0.05, "O": 3.05}, "DD-PBE0": {"Al": -0.05, "O": 3.05}, "r²SCAN": {"Al": -0.04, "O": 3.04}, "PBEsol": {"Al": -0.01, "O": 3.01}}, "isotopes": {"¹⁷O": {"I": "5/2", "γ/2π_MHz/T": -5.774, "Q_barn": -0.0256, "natural_abundance_percent": 0.038, "tests_on_radicals": {"with s-like spin": {"all_electron_a_in_HSE06_MHz": -275, "VASP's_error_percent": {"HSE06": 3, "r²SCAN": 15, "PBEsol": 6}}, "with pure p spin": {"all_electron_a_in_HSE06_MHz": -58.8, "VASP's_error_percent": {"HSE06": 5, "r²SCAN": 69, "PBEsol": 19}}, "VASP's_error_in_b_in_HSE06_percent": 2}}, "²⁷Al": {"I": "5/2", "γ/2π_MHz/T": 11.103, "Q_barn": 0.1466, "natural_abundance_percent": 100.0, "tests_on_radicals": {"with s-like spin": {"all_electron_a_in_HSE06_MHz": 640, "VASP's_error_percent": {"HSE06": -1, "r²SCAN": -5, "PBEsol": 0}}, "with pure p spin": {"all_electron_a_in_HSE06_MHz": -118, "VASP's_error_percent": {"HSE06": 4, "r²SCAN": 11, "PBEsol": -4}}, "VASP's_error_in_b_in_HSE06_percent": 0}}}, "about_the_shells": "No symmetry was imposed on the runs. The approximate point group has those of the crystal's operations that keep the nearby atoms within 0.07 Å (0.2 Å in a flexible network, if its bonds match), and the main spins and their couplings within 15%, in HSE06 or on a mesh if one was run. Spins and tensors are averaged over it, since the supercell and its k-point often have less symmetry than the defect. Where they split like nuclei by more than that, the group found is too low. A shell is the nuclei of one element that lie about as far from the defect's middle and whose principal values match within about 5% of the largest, by symmetry or by chance. Its values are their mean, and its place, neighbours and axis are those of one of them. Only the defect's own atoms, those with the most spin and the most strongly coupled are given, and none that lies nearly as close to the defect's image in the next cell. The values are for one frozen structure, whose spin can be gathered on fewer atoms than ESR finds. A real centre that hops or tunnels between like distortions shows their average, and one on another of the host's sites may differ.", "approximate_point_group": "C1", "shells": [{"nucleus": "¹⁷O", "count": 2, "role": "the one with the most spin in HSE06", "place_Å": "-0.82 1.69 0.90", "neighbours": "3 Al at 1.87 to 1.93 Å", "spin_on_each_atom": {"HSE06": 0.791, "DD-PBE0": 0.825, "r²SCAN": 0.717, "PBEsol": 0.606}, "spin_in_its_sphere_in_HSE06": {"s": 0.012, "p": 0.648}, "isotropic_a_MHz": {"HSE06": -16.8, "DD-PBE0": -18.9, "r²SCAN": -30.9, "PBEsol": -8.73}, "core's_part_of_a_in_HSE06_MHz": 34.4, "axial_b_MHz": {"HSE06": -40.9, "DD-PBE0": -42.5, "r²SCAN": -37.6, "PBEsol": -31.0}, "principal_values_in_HSE06_MHz": [-98.7, 24.3, 23.9], "axis_of_b_in_HSE06": "-0.42 0.91 -0.05", "quadrupole_coupling_eQVzz/h_MHz": {"HSE06": -13.2, "DD-PBE0": -13.9, "r²SCAN": -11.7, "PBEsol": -9.0}, "η_in_HSE06": 0.21}, {"nucleus": "¹⁷O", "count": 1, "place_Å": "0.83 -1.42 -1.57", "from_the_nearest_atom_with_the_most_spin_Å": 3.06, "neighbours": "3 Al at 1.85 to 1.95 Å", "spin_on_each_atom": {"HSE06": 0.74, "DD-PBE0": 0.783, "r²SCAN": 0.658, "PBEsol": 0.553}, "spin_in_its_sphere_in_HSE06": {"s": 0.012, "p": 0.613}, "isotropic_a_MHz": {"HSE06": -17.1, "DD-PBE0": -19.4, "r²SCAN": -28.9, "PBEsol": -8.22}, "core's_part_of_a_in_HSE06_MHz": 32.7, "axial_b_MHz": {"HSE06": -39.0, "DD-PBE0": -41.1, "r²SCAN": -35.1, "PBEsol": -28.9}, "principal_values_in_HSE06_MHz": [-95.2, 22.0, 21.9], "axis_of_b_in_HSE06": "-0.52 0.28 0.80", "quadrupole_coupling_eQVzz/h_MHz": {"HSE06": -11.7, "DD-PBE0": -12.6, "r²SCAN": -10.0, "PBEsol": -7.47}, "η_in_HSE06": 0.22}, {"nucleus": "¹⁷O", "count": 1, "place_Å": "1.46 -2.73 -3.46", "from_the_nearest_atom_with_the_most_spin_Å": 5.12, "neighbours": "4 Al at 1.88 to 2.04 Å", "spin_on_each_atom": {"HSE06": 0.18, "DD-PBE0": 0.158, "r²SCAN": 0.196, "PBEsol": 0.205}, "spin_in_its_sphere_in_HSE06": {"s": 0.005, "p": 0.159}, "isotropic_a_MHz": {"HSE06": -9.54, "DD-PBE0": -10.2, "r²SCAN": -11.7, "PBEsol": -5.75}, "core's_part_of_a_in_HSE06_MHz": 8.68, "axial_b_MHz": {"HSE06": -10.4, "DD-PBE0": -9.36, "r²SCAN": -11.1, "PBEsol": -11.1}, "principal_values_in_HSE06_MHz": [-30.4, 0.91, 0.86], "axis_of_b_in_HSE06": "-0.19 0.60 0.78", "quadrupole_coupling_eQVzz/h_MHz": {"HSE06": -1.24, "DD-PBE0": -1.02, "r²SCAN": -1.4, "PBEsol": -1.45}, "η_in_HSE06": 0.9}, {"nucleus": "¹⁷O", "count": 1, "place_Å": "-3.06 -2.62 0.84", "from_the_nearest_atom_with_the_most_spin_Å": 2.29, "neighbours": "4 Al at 1.86 to 2.06 Å", "spin_on_each_atom": {"HSE06": 0.146, "DD-PBE0": 0.132, "r²SCAN": 0.154, "PBEsol": 0.164}, "spin_in_its_sphere_in_HSE06": {"s": 0.005, "p": 0.129}, "isotropic_a_MHz": {"HSE06": -11.4, "DD-PBE0": -12.2, "r²SCAN": -12.9, "PBEsol": -7.98}, "core's_part_of_a_in_HSE06_MHz": 6.94, "axial_b_MHz": {"HSE06": -8.5, "DD-PBE0": -7.82, "r²SCAN": -8.82, "PBEsol": -8.95}, "principal_values_in_HSE06_MHz": [-28.4, -2.97, -2.9], "axis_of_b_in_HSE06": "0.89 0.44 0.10", "quadrupole_coupling_eQVzz/h_MHz": {"HSE06": 3.45, "DD-PBE0": 3.33, "r²SCAN": 3.36, "PBEsol": 3.36}, "η_in_HSE06": 0.78}, {"nucleus": "¹⁷O", "count": 1, "place_Å": "-0.76 3.99 0.86", "from_the_nearest_atom_with_the_most_spin_Å": 2.3, "neighbours": "4 Al at 1.86 to 1.98 Å", "spin_on_each_atom": {"HSE06": 0.123, "DD-PBE0": 0.111, "r²SCAN": 0.132, "PBEsol": 0.14}, "spin_in_its_sphere_in_HSE06": {"s": 0.004, "p": 0.109}, "isotropic_a_MHz": {"HSE06": -9.24, "DD-PBE0": -9.98, "r²SCAN": -10.4, "PBEsol": -6.04}, "core's_part_of_a_in_HSE06_MHz": 5.91, "axial_b_MHz": {"HSE06": -7.25, "DD-PBE0": -6.65, "r²SCAN": -7.64, "PBEsol": -7.68}, "principal_values_in_HSE06_MHz": [-23.7, -2.03, -1.95], "axis_of_b_in_HSE06": "0.07 0.99 -0.14", "quadrupole_coupling_eQVzz/h_MHz": {"HSE06": 3.03, "DD-PBE0": 2.93, "r²SCAN": 2.97, "PBEsol": 2.95}, "η_in_HSE06": 0.65}, {"nucleus": "²⁷Al", "count": 1, "place_Å": "-0.07 -2.89 -2.23", "from_the_nearest_atom_with_the_most_spin_Å": 3.49, "neighbours": "6 O at 1.82 to 2.00 Å", "spin_on_each_atom": {"HSE06": -0.008, "DD-PBE0": -0.009, "r²SCAN": -0.008, "PBEsol": -0.005}, "spin_in_its_sphere_in_HSE06": {"s": -0.003, "p": -0.005, "d": -0.001}, "isotropic_a_MHz": {"HSE06": -9.1, "DD-PBE0": -9.43, "r²SCAN": -8.01, "PBEsol": -6.69}, "axial_b_MHz": {"HSE06": 0.45, "DD-PBE0": 0.47, "r²SCAN": 0.35, "PBEsol": 0.29}, "principal_values_in_HSE06_MHz": [-9.58, -9.52, -8.21], "axis_of_b_in_HSE06": "0.23 0.78 0.58", "quadrupole_coupling_eQVzz/h_MHz": {"HSE06": -2.84, "DD-PBE0": -2.79, "r²SCAN": -2.96, "PBEsol": -3.38}, "η_in_HSE06": 0.95}, {"nucleus": "¹⁷O", "count": 1, "place_Å": "1.41 0.34 0.19", "from_the_nearest_atom_with_the_most_spin_Å": 2.71, "neighbours": "1 O at 1.48 Å and 2 Al at 2.07 to 2.08 Å", "spin_on_each_atom": {"HSE06": 0.057, "DD-PBE0": 0.045, "r²SCAN": 0.099, "PBEsol": 0.148}, "spin_in_its_sphere_in_HSE06": {"s": 0.002, "p": 0.052}, "isotropic_a_MHz": {"HSE06": -5.36, "DD-PBE0": -5.16, "r²SCAN": -7.81, "PBEsol": -6.07}, "core's_part_of_a_in_HSE06_MHz": 2.95, "axial_b_MHz": {"HSE06": -1.81, "DD-PBE0": -1.33, "r²SCAN": -3.76, "PBEsol": -5.89}, "principal_values_in_HSE06_MHz": [-8.98, -5.35, -1.75], "quadrupole_coupling_eQVzz/h_MHz": {"HSE06": -20.4, "DD-PBE0": -20.7, "r²SCAN": -19.9, "PBEsol": -18.6}, "η_in_HSE06": 0.25}, {"nucleus": "²⁷Al", "count": 1, "place_Å": "-2.42 -1.37 2.20", "from_the_nearest_atom_with_the_most_spin_Å": 1.94, "neighbours": "6 O at 1.82 to 1.99 Å", "spin_on_each_atom": {"HSE06": -0.007, "DD-PBE0": -0.007, "r²SCAN": -0.006, "PBEsol": -0.003}, "spin_in_its_sphere_in_HSE06": {"s": -0.003, "p": -0.004, "d": -0.001}, "isotropic_a_MHz": {"HSE06": -7.91, "DD-PBE0": -8.06, "r²SCAN": -7.03, "PBEsol": -6.37}, "axial_b_MHz": {"HSE06": 0.44, "DD-PBE0": 0.47, "r²SCAN": 0.36, "PBEsol": 0.29}, "principal_values_in_HSE06_MHz": [-8.43, -8.27, -7.03], "axis_of_b_in_HSE06": "0.78 0.23 -0.58", "quadrupole_coupling_eQVzz/h_MHz": {"HSE06": 3.29, "DD-PBE0": 3.32, "r²SCAN": 3.2, "PBEsol": 3.33}, "η_in_HSE06": 0.67}], "agreement_between_methods": {"about": "Each is against HSE06. The overlap is 1 − Σ|s − s′|/Σ(|s| + |s′|) over all atoms, and is 1 where their spins are the same. The counts and the mean are over the shells above that have a principal value of 5 MHz or more in HSE06, and the mean is of the changes' sizes, in the principal value whose axis lies nearest to that of HSE06's largest.", "DD-PBE0": {"overlap_of_the_atoms'_spins": 0.96, "shells_with_the_same_sign_of_a": "8 of 8", "same_strongest_shell": true, "mean_change_in_the_largest_principal_value_percent": 5}, "r²SCAN": {"overlap_of_the_atoms'_spins": 0.93, "shells_with_the_same_sign_of_a": "8 of 8", "same_strongest_shell": true, "mean_change_in_the_largest_principal_value_percent": 17}, "PBEsol": {"overlap_of_the_atoms'_spins": 0.82, "shells_with_the_same_sign_of_a": "8 of 8", "same_strongest_shell": true, "mean_change_in_the_largest_principal_value_percent": 29}}, "host_crystal": {"space_group": "R-3c", "primitive_cell_Å": ["-4.7596 0.0000 0.0000", "2.3798 -4.1219 0.0000", "-2.3798 1.3740 4.3321"], "supercell_matrix": [[-2, -3, -1], [0, 2, -1], [3, 0, -1]], "nearest_image_Å": 12.7}, "run_times": ["a rough start in PBEsol or PBEsol+U, an HSE06 relaxation, and the couplings in HSE06 and then in the three other methods, in VASP (189 atoms): 7,126 s on 16 vCPUs (AMD EPYC)."]}